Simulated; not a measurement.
{"formula": "GaSb", "space_group": "F-43m", "property": "point defect", "of": {"defect": "interstitial H"}, "method": {"name": "HSE06 supercell at one k-point, with the atoms relaxed from where r²SCAN+rVV10 left them after a search in PBEsol, and corrected for its size, with r²SCAN+rVV10's changes of energy in a larger supercell of 128 atoms", "program": "VASP 6.6.1, with our DFT code for the band gap and the permittivities, our DFT code for the step to the valence-band top, and pydefect 0.10.1 for the correction", "known_error": "Hydrogen's levels were 0.09 eV from measured ones on average in eight semiconductors; those tests had no larger supercell and no relaxation in the hybrid. Any check of this hybrid's levels against measurement, here or in the notes, used r²SCAN's step from the supercell's highest filled level to the valence-band top. None was repeated with the hybrid's own step, which is used here. That step is calculated in our DFT code, and is taken to be the same in VASP."}, "notes": ["Only the nearest neighbours are listed, so longer bonds may be left out.", "The remaining notes are on the crystal's structure and ground state.", "Without spin–orbit coupling, a narrow gap in r²SCAN+rVV10 of a compound of Sb, Te, Hg or Tl can be too wide as well as too narrow.", "With spin–orbit coupling a gap in r²SCAN+rVV10 is usually too narrow, so it needn't be nearer the real one than the gap without."], "values": {"host_band_gap_eV": 0.87, "stable_charges": [1, -1], "transition_levels": [{"charges": "+1/-1", "above_valence_band_eV": 0.51, "below_conduction_band_eV": 0.36}]}, "structure": {"cell": {"a": 6.104}, "sites": [["Ga", "4a", 0, 0, 0], ["Sb", "4c", 0.25, 0.25, 0.25]], "relaxed_in": "r²SCAN+rVV10", "starting_structure": "a calculated one from the Materials Project"}, "ground_state": {"method": "r²SCAN+rVV10", "program": "our DFT code", "energy_above_hull_meV_per_atom": 0, "magnetic_order": "none"}, "notes_on_the_results": {"notes": ["Charges from +1 to −1 were calculated, in a supercell of 54 atoms whose images lie 12.9 Å apart. There, at one mean-value k-point, away from Γ, VASP relaxed twelve defect structures with PBEsol, and then, with r²SCAN+rVV10, the best at each charge that the defect held. A relaxation stops, often at its first step in the second functional, once it is predicted to gain under 4 meV more in the first or 8 meV in the second, and that gain is counted. One that runs out of steps may have up to 50 meV left. The size correction (after Kumagai and Oba) uses a static permittivity of 16.2. Across a direct gap of only 0.52 eV that permittivity may be too large, and so the correction too small.", "VASP then relaxed the perfect cell and three of the defect's structures in HSE06, on the same lattice but without dispersion forces. The perfect cell's atoms hardly moved. The valence-band top is the perfect cell's highest level, moved by HSE06's own step from its k-point to the true top, and the gap of 0.9 eV is HSE06's by our DFT code. These values leave out spin–orbit coupling, which narrows the ground state's gap by 0.22 eV. The step from the perfect cell's highest filled level to the valence-band top is 0.20 eV, by two HSE06 runs in our DFT code on r²SCAN+rVV10's structures: the perfect supercell at its one k-point, and the crystal's own cell on a k-mesh. Having only one k-point shifts that level, usually downwards through the exact exchange, and counting the step from it cancels that error.", "With r²SCAN+rVV10, VASP also relaxed the states that are stable or nearly so in a larger supercell, of 128 atoms whose images lie 17.3 Å apart, and corrected them likewise. That changed their energies by +0.04 eV at +1, +0.01 eV at 0 and +0.03 eV at −1. HSE06 wasn't run in that cell, and its energies at those charges are given the same changes.", "As the Fermi level rises through the gap, the defect's charge goes from +1 to −1. (+1/−1) lies 0.51 eV above the valence-band top and 0.36 eV below the conduction-band bottom. It takes more than one electron at once (negative U), and there the charge 0 lies 0.31 eV higher.", "Counting from the valence-band top, the study from r²SCAN+rVV10's energies, in the same gap, has (+1/−1) at 0.37 eV.", "At a charge of +1, it has 1 Sb at 1.74 Å and 1 Ga at 1.82 Å. At a charge of −1, it has 1 Ga at 1.63 Å, and one Ga atom has moved 1.0 Å towards it.", "The defect's own relaxation in HSE06 gained 0.01 eV at +1, 0.01 eV at 0 and 0.00 eV at −1.", "From H₂ gas at 1000 K and 1 bar, whatever else that would form, H⁺ costs 1.66 eV with the Fermi level at the valence-band top.", "The following capture's numbers are only for information, and aren't settled, since one of its two states isn't counted as stable. At a charge of 0 the defect can capture an electron from the conduction-band bottom, which frees 0.67 eV. The atoms then move, and give 1.26 eV to phonons, which is more than that, so it gives off no light. Of that relaxation, 0.06 eV is the correction for the cell's size, mostly for the ions' polarisation beyond it. The motion and its forces are only those within the cell. By the forces that set off that motion, the phonons' mean energy is 34 meV, and so the Huang–Rhys factor is 37. The two states' parabolas cross 0.07 eV up, which is the classical barrier to capture without light. Any error in HSE06's gap passes into these energies. This capture is at the level (0/−1), 0.20 eV above the valence-band top and 0.67 eV below the conduction-band bottom. That isn't among the levels above, since the state at a charge of 0 misses being stable by 0.31 eV where it comes nearest. In that state, with one unpaired electron and 67% of the atoms' spin on one Sb and one Ga, it has 1 Ga at 1.66 Å and 1 Sb at 1.93 Å."]}, "run_times": {"this_property": ["Our DFT code, r²SCAN single point, 2 runs (2 atoms): 3 s (6×6×6 k-mesh) and 4 s (9×9×9 k-mesh) on 4 vCPUs (AMD EPYC).", "Our DFT code, r²SCAN single point with band energies, 3 runs (2 atoms, 7×7×7 k-mesh): from 3 s (bands at 9 k-points) to 5 s (bands at 83 k-points) on 4 vCPUs (AMD EPYC), summing to 12 s.", "Our DFT code, HSE06 single point with band energies (2 atoms, 7×7×7 k-mesh, bands at 3 k-points): 19 s on 16 vCPUs (AMD EPYC).", "Our DFT code, r²SCAN DFPT Γ-point phonons, permittivity and Born charges with their ground state (2 atoms, 9×9×9 k-mesh, 9×9×9 k-mesh for the density and further k-points of its own for the field's response): 13 s on 4 vCPUs (AMD EPYC).", "pydefect, finite-size charge corrections, 18 runs: 2 to 3 s each on 4 vCPUs, summing to 37 s.", "Our DFT code, HSE06 single point of the perfect supercell for the step to the valence-band top (54 atoms, 1 k-point): 91 s on 16 vCPUs (Intel Xeon).", "Our DFT code, HSE06 single point with band edges for the step to the valence-band top (2 atoms, 392 k-points): 33 s on 16 vCPUs (Intel Xeon).", "Its runs, timed or not, include those on the perfect crystal, and the semilocal search for the defect's structures."]}}